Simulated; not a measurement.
{"formula": "LaSc2MgPt2", "space_group": "P-3m1", "property": "electric field gradients and quadrupole couplings", "method": {"name": "r²SCAN", "program": "dft", "known_error": "These runs use's own PAW data, which differ from the ground state's."}, "notes": ["The gradients are for atoms at rest. Vzz is the tensor's principal value of largest size. A coupling is the size of eQVzz/h, for the isotope's tabulated quadrupole moment Q (Stone, IAEA, INDC(NDS)-0833, 2021).", "Spin–orbit coupling is left out, which can move the gradients at and beside Pt. In our tests it moved some heavy elements' by next to nothing, and Bi's in Bi₂Se₃ by over half.", "We haven't compared a gradient at Pt with measurement, so the known error doesn't cover it."], "caution": "Some of these results are doubtful; see the notes after them.", "values": {"sites": {"La": {"Vzz_1e21_V_per_m2": -4.57, "asymmetry": 0.0, "isotope": "139La", "quadrupole_coupling_size_MHz": 22.8, "highest_NQR_line_MHz": 4.88}, "Sc": {"Vzz_1e21_V_per_m2": 2.99, "asymmetry": 0.0, "isotope": "45Sc", "quadrupole_coupling_size_MHz": 15.9, "highest_NQR_line_MHz": 3.41}, "Mg": {"Vzz_1e21_V_per_m2": 0.29, "asymmetry": 0.0, "isotope": "25Mg", "quadrupole_coupling_size_MHz": 1.38, "highest_NQR_line_MHz": 0.414}, "Pt": {"Vzz_1e21_V_per_m2": 22.7, "asymmetry": 0.0, "Vzz_axis": "along c (towards a neighbouring Sc)"}}}, "structure": {"cell": {"a": 4.745, "c": 6.773}, "sites": [["La", "1a", 0, 0, 0], ["Sc", "2d", "1/3", "2/3", 0.3371], ["Mg", "1b", 0, 0, 0.5], ["Pt", "2d", "1/3", "2/3", 0.7296]], "relaxed_in": "r²SCAN", "starting_structure": "a calculated one from the Alexandria database"}, "ground_state": {"method": "r²SCAN", "program": "dft", "energy_above_hull_meV_per_atom": 52, "magnetic_order": "none"}, "notes_on_the_results": {"notes": ["By Löwdin's projections in the DFT code, Pt's d orbitals hold 9.04 electrons, and dxy + dx²−y² − (dxz + dyz)/2 − dz² is −0.01, with z along the axis of Vzz. These counts move charge from anions to cations, so they compare only between sites with like neighbours, and to about 0.03 electron. A positive imbalance makes Vzz more positive, but uneven p orbitals, which aren't counted, often outweigh it.", "The gradient at Pt is what is left of large parts that cancel.", "At La, Sc and Mg, a coarser mesh of k-points may change the gradient by up to a quarter, or by 0.04 × 10²¹ V/m² where it is small."]}, "run_times": {"this_property": ["r²SCAN single point with electric field gradients (6 atoms, 3,468 k-points): 67 s on 4 vCPUs (Intel Xeon).", "r²SCAN single point with electric field gradients on a coarser k-mesh as a check (6 atoms, 1,764 k-points): 86 s on 4 vCPUs (Intel Xeon).", "r²SCAN single point (6 atoms, 864 k-points): 26 s on 4 vCPUs (AMD EPYC).", "Together these used 12 vCPU-minutes."]}}